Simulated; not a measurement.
{"formula": "Ba2(HF)3(AsF6)(BF4)2F", "space_group": "P6_3/mmc", "property": "Bader charges", "method": {"name": "r²SCAN, with Bader's analysis of the density", "program": "our DFT code", "known_error": "In our tests on over 100 crystals, our DFT code's and VASP's mean charges of an element differed by 0.01 e in the median, and by about 0.3 e at most, in perchlorates, where our DFT code's match a calculation with all the electrons."}, "notes": ["Sites are numbered by element in the order of the structure's list, and are given only where an element's atoms differ by 0.05 e or more.", "A Bader charge is not an oxidation state: in a salt it's usually smaller, and in an alloy it also counts how the atoms share the space.", "Our own script averages the atoms' charges, and gives any maximum of the density on a bond between two like atoms of a non-metal or metalloid to those atoms.", "The remaining notes are on the crystal's structure and ground state.", "The gap of a halide in r²SCAN is typically 25 to 35% too narrow, by our tests."], "values": {"mean_charges_e": {"Ba": 1.82, "B": 2.52, "As": 3.29, "H": 0.76, "F": -0.79}, "charges_of_unlike_sites_e": {"F1": -0.77, "F2": -0.86, "F3": -0.79, "F4": -0.7, "F5": -0.86}, "mean_basin_volumes_Å3": {"Ba": 23.4, "B": 1.0, "As": 5.0, "H": 0.9, "F": 16.0}}, "structure": {"cell": {"a": 6.92, "c": 17.444}, "sites": [["Ba", "4f", "1/3", "2/3", 0.1236], ["B", "4f", "1/3", "2/3", 0.6105], ["As", "2a", 0, 0, 0], ["H", "6h", 0.1124, 0.2248, 0.25], ["F", "2b", 0, 0, 0.25], ["F", "4f", "1/3", "2/3", 0.5296], ["F", "6h", 0.1959, 0.3918, 0.25], ["F", "12k", 0.1182, 0.2364, 0.0577], ["F", "12k", 0.4435, 0.887, 0.6367]], "relaxed_in": "r²SCAN", "starting_structure": "a calculated one from the Materials Project"}, "ground_state": {"method": "r²SCAN", "program": "our DFT code", "energy_above_hull_meV_per_atom": 0, "magnetic_order": "none"}, "notes_on_the_results": {"notes": ["The basins leave out 5% of the cell, where the density is under 0.001 electrons per bohr³."]}, "run_times": {"this_property": ["Our DFT code, r²SCAN single point with Bader charges (52 atoms, 108 k-points): 29 s on 16 vCPUs (AMD EPYC)."]}}